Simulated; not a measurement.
{"formula": "NaNpN2", "space_group": "C2/m", "property": "effective masses", "method": {"name": "r²SCAN without spin–orbit coupling or phonons, as the bare bands' conductivity masses, averaged over each edge's carriers at 300 K", "program": "The DFT code and BoltzTraP2 26.3.1"}, "notes": ["A carrier's mass is the harmonic mean over directions.", "The distance to the next band is the least at one k-point, among the states within 0.1 eV of the edge.", "The moments are held in their order, which a real crystal may have lost at 300 K. Another order, even of nearly the same energy, can halve or double a heavy mass.", "Values are capped at 50 mₑ. A heavier mass is only rough, and the interpolation's noise can make it far too light.", "In reality an actinide's 5f bands are much changed by spin–orbit coupling and by correlation, which are left out, so the figures for any edge that is made of them are only a rough guide.", "The remaining notes are on the crystal's structure and ground state.", "A partly filled 5f shell has several states in r²SCAN, and a calculation can end in one that is up to 0.1 eV per atom above the lowest, with another gap and another ranking of the magnetic orders. An order of the 5f electrons can distort a crystal far more here than it really does: in our tests it strained a cubic one by 3.5%.", "The ground state's moments on neptunium are the spins alone, without the orbital moments that spin–orbit coupling brings. The real moments on neptunium, and their order, may be quite different, or they may vanish.", "r²SCAN puts the filled 5f levels of neptunium too high and the empty ones too low, so the real gap may be much wider than r²SCAN's.", "With spin–orbit coupling a gap in r²SCAN is usually too narrow, so it needn't be nearer the real one than the gap without.", "r²SCAN can choose the wrong magnetic order, or give one to a crystal that really has none."], "caution": "Some of these results are doubtful; see the notes after them.", "values": {"electron_mass_mₑ": 5.3, "electron_masses_by_direction_mₑ": {"along b": 2.8, "at 2° from a": 5.5, "at 2° from the normal to the ab plane": 38}, "electron_density_of_states_mass_mₑ": 15, "effective_density_of_conduction_states_at_300_K_per_cm3": 1.5e+21, "distance_to_the_next_conduction_band_of_its_spin_eV": 0.24, "hole_mass_mₑ": 18, "hole_masses_by_direction_mₑ": {"at 2° from [101]": 8.7, "along b": 26, "along [10−1]": "over 50"}, "hole_density_of_states_mass_mₑ": 18, "effective_density_of_valence_states_at_300_K_per_cm3": 1.9e+21, "distance_to_the_next_valence_band_of_its_spin_eV": 0.0}, "structure": {"cell": {"a": 5.851, "b": 3.674, "c": 5.79, "beta": 103.44}, "sites": [["Na", "2a", 0, 0, 0], ["Np", "2d", 0, 0.5, 0.5], ["N", "4i", 0.2615, 0, 0.693]], "relaxed_in": "r²SCAN", "starting_structure": "a calculated one, made by putting other elements into a structure from the Materials Project or the Crystallography Open Database and relaxing it with the learned potential PET-OMat"}, "ground_state": {"method": "r²SCAN", "program": "dft", "energy_above_hull_meV_per_atom": 0, "magnetic_order": "antiferromagnetic", "kind_of_order_is_decided_in_this_method": false}, "notes_on_the_results": {"notes": ["Holes: 8.71 mₑ at 2° from [101], 25.7 along b and 65 along [10−1], with a harmonic mean of 17.7. Their density-of-states mass, with all bands and valleys, is 17.8 mₑ. At the edge's own wavevector, the next band of its spin lies 0.22 eV lower. Among the states within 0.1 eV of the edge, that vertical distance falls to zero.", "The gap of these bands, 1.26 eV, is well under HSE06's, 2.89, so their edges may be other states than the real ones, or have other shapes.", "The magnetic cell is twice as large as the crystal's primitive cell. That folds the bands, so the next band can be the same one, brought from another wavevector.", "The remaining notes are on the crystal's structure and ground state.", "The crystal's relaxation began in space group R-3m with 4 atoms in the primitive cell, and didn't keep that symmetry.", "The magnetic order is undecided, since the lowest states are too close to rank with confidence.", "The gap depends on the order: in r²SCAN and on the same k-points, another state, with a net moment of 2.0 μB per formula unit, has a gap that is 0.44 eV narrower.", "Against the structure on which the magnetic orders were first compared, the lowest one's relaxation strains the crystal by up to 7.1% and shifts atoms by up to 0.19 Å."], "on_the_method": {"known_error": "We have no test on magnets or on bands as narrow as its electrons' and holes', whose masses depend strongly on the functional, and whose real carriers often hop as small polarons."}}, "run_times": {"this_property": ["r²SCAN single point with band energies, 5 runs (8 atoms, 300 k-points, spin-polarised): from 21 s (bands at 268 k-points) to 68 s (bands at 320 k-points) on 16 vCPUs, summing to 2.7 min.", "r²SCAN single point with band energies (8 atoms, 300 k-points, bands at 1 k-point, spin-polarised): 2.6 min on 4 vCPUs (Intel Xeon).", "BoltzTraP2, band interpolation and Boltzmann transport (8 atoms, 10 bands, 649 irreducible k-points): 13 s on 4 vCPUs (Intel Xeon).", "Together these used 55 vCPU-minutes."]}}